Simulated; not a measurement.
{"formula": "DyMoO4Cl", "space_group": "C2/m", "property": "point defect", "of": {"defect": "Cl on O's site", "site": ["O", "8j", 0.1997, 0.3106, 0.1529]}, "method": {"name": "HSE06 supercell at one k-point, with the atoms held where r²SCAN left them after a search in PBEsol, and corrected for its size", "program": "VASP 6.6.1, with our DFT code for the band gap and the permittivities, and pydefect 0.10.1 for the correction"}, "notes": ["Charges from +1 to −1 were calculated, in a supercell of 56 atoms whose images lie 9.9 Å apart. There, at one mean-value k-point, away from Γ, VASP relaxed twelve defect structures with PBEsol, and then, with r²SCAN, the best at each charge that the defect held. A relaxation stops, often at its first step in the second functional, once it is predicted to gain under 4 meV more in the first or 8 meV in the second, and that gain is counted. One that runs out of steps may have up to 50 meV left. The size correction (after Kumagai and Oba) uses a static permittivity of 8.2 to 9.9 by axis. Of three sites it is on the one that is lowest at a charge of +1, by 0.11 and 0.36 eV in PBEsol. Its other charges were started only there, and on another site its levels may differ.", "Only the nearest neighbours are listed, so longer bonds may be left out.", "In such a compound of Mo, HSE06's gap may be too wide as well as too narrow, and the levels' depths err with it.", "The remaining notes are on the crystal's structure and ground state.", "Dy is calculated as trivalent, with its 4f electrons held in the core, so their moment and levels are left out. Its PAW file is pslibrary's, regenerated with an added f projector that was set by agreement with VASP.", "The gap in r²SCAN is usually too narrow, but the 4f levels that are left out, above all Pr's and Tb's, can really lie inside a wide gap, and make the real one narrower still."], "values": {"host_band_gap_eV": 3.8, "stable_charges": [1, 0], "transition_levels": [{"charges": "+1/0", "above_valence_band_eV": 2.27, "below_conduction_band_eV": 1.53}]}, "structure": {"cell": {"a": 10.223, "b": 7.224, "c": 6.82, "beta": 107.25}, "sites": [["Dy", "4i", 0.2229, 0, 0.1105], ["Mo", "4i", 0.3625, 0, 0.7315], ["O", "4i", 0.2953, 0, 0.4654], ["O", "4i", 0.4584, 0, 0.2007], ["O", "8j", 0.1997, 0.3106, 0.1529], ["Cl", "4i", 0.0092, 0, 0.7636]], "relaxed_in": "r²SCAN", "starting_structure": "a calculated one from the Materials Project"}, "ground_state": {"method": "r²SCAN", "program": "our DFT code", "energy_above_hull_meV_per_atom": 0, "magnetic_order_without_4f_moments": "none"}, "notes_on_the_results": {"notes": ["VASP then ran HSE06 on three of the defect's structures and on the perfect cell, with the atoms held. Those are the states that were stable in r²SCAN or might become so, and the hybrid hasn't tested any other charge. The valence-band top is the perfect cell's highest level, moved by r²SCAN's step from its k-point to the true top, and the gap of 3.8 eV is HSE06's by our DFT code. The 4f electrons of Dy are held in the core, so any band edge, level or trapping that they would bring is left out.", "As the Fermi level rises through the gap, the defect's charge goes from +1 to 0. (+1/0) lies 2.27 eV above the valence-band top and 1.53 eV below the conduction-band bottom. No negative state was found to be stable in the gap.", "Counting from the valence-band top, the study from r²SCAN's energies, in the same gap, has (+1/0) at 2.41 eV.", "At a charge of +1, it has 1 Mo at 2.51 Å, 2 Dy at 2.67 to 2.88 Å and 4 O at 2.80 to 2.96 Å, where O had 1 Mo at 1.79 Å, 2 Dy at 2.28 to 2.56 Å and 4 O at 2.74 to 3.05 Å, and lies 0.5 Å off the site, and one Mo atom has moved 1.0 Å away from the defect's site. At a charge of 0, with one unpaired electron and 86% of the atoms' spin on one Mo, it has 1 Mo at 2.46 Å, 2 Dy at 2.65 to 2.90 Å and 2 O at 2.86 to 2.96 Å, where O had 1 Mo at 1.79 Å, 2 Dy at 2.28 to 2.56 Å and 2 O at 2.74 to 3.05 Å, and lies 0.5 Å off the site, and one Mo atom has moved 1.0 Å away from the defect's site."], "on_the_method": {"known_error": "This sort of defect wasn't checked systematically, but donors' levels deeper than 0.1 eV were 0.3 eV from measured ones on average, and anion vacancies' 0.5 eV."}}, "run_times": {"this_property": ["Our DFT code, r²SCAN single point (14 atoms, 48 k-points): 18 s on 4 vCPUs (Intel Xeon).", "Our DFT code, HSE06 single point with band energies (14 atoms, 48 k-points, bands at 5 k-points): 2.0 min on 16 vCPUs (Intel Xeon).", "Our DFT code, r²SCAN single point with band energies (14 atoms, 84 k-points, bands at 4 k-points): 22 s on 4 vCPUs (Intel Xeon).", "Our DFT code, r²SCAN DFPT Γ-point phonons, permittivity and Born charges with their ground state (14 atoms, 48 k-points): 9.4 min on 16 vCPUs (Intel Xeon).", "pydefect, finite-size charge corrections, 13 runs: 2 s each on 4 vCPUs, summing to 26 s.", "Its runs, timed or not, include those on the perfect crystal, and the semilocal search for the defect's structures."]}}